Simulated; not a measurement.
{"formula": "La5Y3", "space_group": "P4/mmm", "property": "magnetic ground state among collinear orders", "method": {"name": "r²SCAN", "program": "dft", "known_error": "On metals with no moment on V to Ni or in an f shell in our tests, it told rightly whether a magnet has a net moment or is an antiferromagnet in 4 of 7, gave moments to 7 of 18 that have no magnetic order, and made weak magnets' moments several times too large. Its competing phases and elements may have used any of our builds. Put on one zero, their energies agreed within 0.13 meV per atom in nine of ten, but about one magnetic run in fifty ended in another state."}, "notes": ["The moments are spins alone, and a site's is that within a sphere whose radius is about 0.4 of its atom's shortest bond.", "A label such as La3 counts that element's sites, in the structure's order.", "r²SCAN can give a metal moments that are too large, or that the real one lacks, and can choose the wrong order."], "caution": "Some of these results are doubtful; see the notes after them.", "values": {"magnetic_order": "antiferromagnetic", "kind_of_order_is_decided_in_this_method": true, "net_moment_μB_per_formula_unit": 0.0, "site_moments_μB": {"La3": [0.15, -0.15], "Y1": [0.65, -0.65]}, "list_of_orders": [{"order": "the ground state's order", "energy_meV_per_magnetic_atom": -114}, {"order": "spins opposed in half of the Y1–Y1 pairs at 3.75 Å (0.3 μB on only 1/3 of the Y)", "energy_meV_per_magnetic_atom": -52}, {"order": "parallel spins (0.6 μB on only 2/3 of the Y)", "energy_meV_per_magnetic_atom": -52}, {"order": "parallel spins (0.3 to 0.7 μB on Y)", "energy_meV_per_magnetic_atom": 0}]}, "structure": {"cell": {"a": 3.768, "c": 20.589}, "sites": [["La", "1a", 0, 0, 0], ["La", "2g", 0, 0, 0.2446], ["La", "2h", 0.5, 0.5, 0.3715], ["Y", "1b", 0, 0, 0.5], ["Y", "2h", 0.5, 0.5, 0.1215]], "relaxed_in": "r²SCAN", "starting_structure": "a calculated one from the Alexandria database"}, "ground_state": {"method": "r²SCAN", "program": "dft", "energy_above_hull_meV_per_atom": 8}, "notes_on_the_results": {"notes": ["By their coarse meshes of k-points, the list's energies can be several meV off.", "Spins are parallel out to 20.29 Å, and opposed in all of the Y1–Y1 pairs at 20.59 Å and in all at 20.93 Å. The spins form alternating (001) layers, 20.6 Å apart.", "This is the lowest state found from ten collinear starts. The list's distances and energies, per magnetic atom, are from rougher runs with fewer k-points, on the structure relaxed from parallel spins. With the two compared states relaxed and with the full k-points, this state lies 61 meV per magnetic atom below parallel spins. The list leaves out further states, from +86 up. The atoms that count as magnetic here are 1/3 of the Y."]}}